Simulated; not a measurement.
{"formula": "CoMn5S8", "space_group": "F-43m", "property": "plasma frequency and Fermi velocity", "method": {"name": "r²SCAN", "program": "The DFT code and BoltzTraP2 26.3.1", "known_error": "In our tests on 28 metals, its plasma frequencies missed the measured ones by 13% in the median and were mostly too high, most of all in the magnets Fe and FeSn, at 1.7 and 2.6 times the measured."}, "notes": ["BoltzTraP2 interpolated the bands from 45 irreducible k-points. The sums over the Fermi surface are at 300 K, without spin–orbit coupling. The plasma frequency is Drude's, unscreened. All electrons are taken to have one mean free path λ, which isn't calculated. Correlations that make electrons heavier are left out.", "These are the figures of the magnetic order that is given, and can change much with that order.", "The remaining notes are on the crystal's structure and ground state.", "Without a U, r²SCAN can turn an insulating sulfide or selenide with moments into a metal, as r²SCAN did GaV₄S₈ in our tests, though most such metals had no gap in HSE06 either.", "r²SCAN can give a metal moments that are too large, or that the real one lacks, and can choose the wrong order.", "r²SCAN's large moments on Mn made several metals' volumes over 5% too large in our tests."], "structure": {"cell": {"a": 10.029}, "sites": [["Co", "4a", 0, 0, 0], ["Mn", "4c", 0.25, 0.25, 0.25], ["Mn", "16e", 0.6249, 0.6249, 0.6249], ["S", "16e", 0.3841, 0.3841, 0.3841], ["S", "16e", 0.8697, 0.8697, 0.8697]], "relaxed_in": "r²SCAN", "starting_structure": "a calculated one from the Alexandria database"}, "values": {"plasma_frequency_eV": 1.71, "rms_fermi_velocity_1e5_m_per_s": 2.23, "resistivity_times_mean_free_path_1e-16_ohm_m2": 42.4, "spin_polarisation_of_current_percent": 100}, "ground_state": {"method": "r²SCAN", "program": "dft", "energy_above_hull_meV_per_atom": 23, "magnetic_order": "ferrimagnetic"}, "notes_on_the_results": {"notes": ["The mean plasma frequency is 1.71 eV for the majority spin and 0.02 eV for the minority spin, which add in squares. In these sums the two spins have 0.41 and 0.00 states per eV and atom. With one relaxation time, the current's spin polarisation is 100%, in favour of the majority spin.", "The remaining notes are on the crystal's structure and ground state.", "Against the structure on which the magnetic orders were first compared, the lowest one's relaxation shifts atoms by up to 0.04 Å."]}, "run_times": {"this_property": ["r²SCAN single point with band energies, 3 runs (14 atoms, 7×7×7 k-mesh, spin-polarised): from 13 s (bands at 20 k-points) to 61 s (bands at 320 k-points) on 16 vCPUs (AMD EPYC), summing to 99 s.", "BoltzTraP2, band interpolation and Boltzmann transport, 2 runs (14 atoms, 11 bands): 4 s (20 irreducible k-points) and 4 s (45 irreducible k-points) on 4 vCPUs (AMD EPYC).", "Together these used 27 vCPU-minutes."]}}